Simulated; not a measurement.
{"formula": "Ti5Si3", "space_group": "P6_3/mcm", "property": "the elastic constants, and the bulk, shear and Young's moduli, in HSE06+D3", "method": {"name": "small strains in HSE06, starting from the crystal as relaxed in HSE06+D3", "program": "dft", "run_in": "HSE06+D3", "as_run": ["The DFT code strained the relaxed crystal in HSE06+D3. Its stresses are corrected for a coarse k-mesh by runs of r²SCAN+rVV10. r²SCAN+rVV10 has next to no gap there, so a second coarse mesh checks that correction."], "in_general": "The crystal is relaxed in HSE06, with D3 dispersion if its ground state is in HSE06+D3 or has layers, chains or molecules, and strained slightly along each independent direction, in its magnetic order. Each cell's atoms are relaxed on a coarse k-mesh, and r²SCAN's change of stress on a fine one corrects for that, except in magnetic, correlated or nearly gapless insulators. The moduli are Hill's means at 0 K. The DFT code relaxes the crystal and each strained cell's atoms, and gives the stresses. Our own scripts combine them and fit the constants.", "caveats": ["Those differ slightly, which adds to the error of any difference between the runs, and can by itself fail a check."]}, "notes": ["The DFT code strained the relaxed crystal in HSE06+D3. Its stresses are corrected for a coarse k-mesh by runs of r²SCAN+rVV10. r²SCAN+rVV10 has next to no gap there, so a second coarse mesh checks that correction."], "structure": {"cell": {"a": 7.294, "c": 4.989}, "sites": [["Ti", "4d", "1/3", "2/3", 0], ["Ti", "6g", 0.2477, 0, 0.25], ["Si", "6g", 0.6068, 0, 0.25]], "relaxed_in": "HSE06+D3", "starting_structure": "a measured one from the Crystallography Open Database"}, "values": {"bulk_modulus_in_HSE06+D3_in_GPa": 175, "shear_modulus_in_HSE06+D3_in_GPa": 125, "Young's_modulus_in_HSE06+D3_in_GPa": 304}, "notes_on_the_results": {"notes": ["Elastic constants in GPa (atoms relaxed under strains of about 2%, x along a and y in the plane of a and b): C₁₁ = 359, C₁₂ = 136, C₁₃ = 60.3, C₃₃ = 353, C₄₄ = 125.", "A polycrystal, by Hill's mean: bulk modulus 175 GPa, shear modulus 125 GPa, Young's modulus 304 GPa, Poisson's ratio 0.21.", "With 80 k-points on the coarse mesh in place of 45, the bulk and shear moduli are 175 and 126 GPa, and single strains' stiffnesses move by up to 1%.", "Held at HSE06+D3's lattice and not its own, and with its atoms relaxed, r²SCAN+rVV10 gives a bulk modulus of 190 GPa and a shear modulus of 119 GPa."], "on_the_method": {"caveats": ["With 80 k-points on the coarse mesh in place of 45, the bulk and shear moduli are 175 and 126 GPa, and single strains' stiffnesses move by up to 1%."]}}, "run_times": {"this_calculation": ["r²SCAN+rVV10 relaxation in a fixed cell for the elastic constants, 5 runs (16 atoms, 768 k-points): from 17 s (3 steps) to 2.0 min (5 steps) on 16 vCPUs, summing to 5.8 min.", "HSE06+D3 relaxation in a fixed cell for the elastic constants, 4 runs (16 atoms, 45 k-points): from 1.9 min (5 steps) to 8.8 min (6 steps) on 16 vCPUs, summing to 18 min.", "r²SCAN+rVV10 single point for the elastic constants, 8 runs (16 atoms): from 18 s (45 k-points) to 31 s (80 k-points) on 4 vCPUs (Intel Xeon), summing to 3.1 min.", "r²SCAN+rVV10 single point for the elastic constants, 4 runs (16 atoms, 768 k-points): 7 to 52 s each on 16 vCPUs, summing to 85 s.", "HSE06+D3 single point for the elastic constants, 4 runs (16 atoms, 80 k-points): 59 s to 5.2 min each on 16 vCPUs, summing to 9.6 min.", "Together these used 9.6 vCPU-hours."]}}